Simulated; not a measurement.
{"formula": "Rb3K3NiBr8", "space_group": "R-3m", "property": "effective masses", "method": {"name": "r²SCAN+U+rVV10 without spin–orbit coupling or phonons, as the bare bands' conductivity masses, averaged over each edge's carriers at 300 K", "program": "The DFT code and BoltzTraP2 26.3.1"}, "notes": ["A carrier's mass is the harmonic mean over directions.", "The distance to the next band is the least at one k-point, among the states within 0.1 eV of the edge.", "A density-of-states mass is that of one band with both spins which would hold as many carriers.", "The moments are held in their order, which a real crystal may have lost at 300 K. Another order, even of nearly the same energy, can halve or double a heavy mass.", "These masses can depend strongly on the U, and with the same U two codes differed by a quarter in one of our tests. Real carriers in such a crystal may hop as small polarons, which are left out.", "Coordinates of k are in the reciprocal axes of the conventional cell.", "The remaining notes are on the crystal's structure and ground state.", "In our tests on five chlorides and bromides, the gap in r²SCAN with a U was up to 1.5 eV too narrow.", "r²SCAN+U+rVV10 can choose the wrong magnetic order, or give one to a crystal that really has none."], "caution": "Some of these results are doubtful; see the notes after them.", "values": {"electron_mass_mₑ": 8.3, "electron_masses_by_direction_mₑ": {"in the ab plane": 7.9, "along c": 9.2}, "electron_density_of_states_mass_mₑ": 5.3, "effective_density_of_conduction_states_at_300_K_per_cm3": 3.1e+20, "conduction_bottom_at": "zone-boundary point k = (0, 0.5, 1)", "distance_to_the_next_conduction_band_of_its_spin_eV": 0.0, "distance_to_the_conduction_bottom_of_the_other_spin_eV": 1.13, "hole_mass_mₑ": 21, "hole_masses_by_direction_mₑ": {"in the ab plane": 17, "along c": 35}, "hole_density_of_states_mass_mₑ": 10, "effective_density_of_valence_states_at_300_K_per_cm3": 8.1e+20, "valence_top_at": "zone-boundary point k = (0, 0.5, 1)", "distance_to_the_next_valence_band_of_its_spin_eV": 0.0, "distance_to_the_valence_top_of_the_other_spin_eV": 0.12}, "structure": {"cell": {"a": 9.168, "c": 23.281}, "sites": [["Rb", "9d", 0.5, 0, 0.5], ["K", "9e", 0.5, 0, 0], ["Ni", "3a", 0, 0, 0], ["Br", "6c", 0, 0, 0.2547], ["Br", "18h", 0.136, 0.864, 0.0647]], "relaxed_in": "r²SCAN+U+rVV10 (U = 2.4 eV on Ni)", "starting_structure": "a calculated one from the Alexandria database"}, "ground_state": {"method": "r²SCAN+U+rVV10", "program": "dft", "energy_above_hull_meV_per_atom": 52, "magnetic_order": "ferromagnetic", "kind_of_order_is_decided_in_this_method": false}, "notes_on_the_results": {"notes": ["The remaining notes are on the crystal's structure and ground state.", "The magnetic order is undecided, since the lowest states are too close to rank with confidence. The spins lie 9.2 Å or more apart and hardly couple, so they would be paramagnetic at all but the lowest temperatures."], "on_the_method": {"known_error": "We have no test on magnets or on bands as narrow as its electrons' and holes', whose masses depend strongly on the functional and the U, and whose real carriers often hop as small polarons."}}, "run_times": {"this_property": ["r²SCAN+U+rVV10 single point with band energies, 4 runs (15 atoms, 4×4×4 k-mesh, spin-polarised): from 23 s (bands at 16 k-points) to 3.0 min (bands at 320 k-points) on 16 vCPUs (Intel Xeon), summing to 6.0 min.", "BoltzTraP2, band interpolation and Boltzmann transport (15 atoms, 21 bands, 87 irreducible k-points): 7 s on 4 vCPUs (AMD EPYC).", "Together these used 97 vCPU-minutes."]}}